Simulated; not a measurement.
{"series": "Loss of L from Zn(acac)2L as a neutral molecule, in the gas", "what_changes": "the ligand L", "about": "These values are gathered from the members' own records, and the series may have further members that aren't given here. A pair of members is compared in the methods that have both. The methods disagree on it if two put it in opposite orders, each by more than any stated margin, and it's otherwise too close to tell if one is within that margin. Signs are counted likewise. A percentage is null where the mean size is within the margin. Agreement between methods doesn't show that they're right.", "quantities": [{"quantity": "the reaction's enthalpy at 298 K, in kJ/mol", "methods_and_checks": ["Single points, in Gaussian bases, on PBE0-D3(BJ) structures, with shared vibrational and spin–orbit terms. CCSD(T) is in a triple-zeta basis, with MP2's correction to quadruple zeta. A member may never have been made. The check that follows covers only the members that are marked as within it. On 25 measured binding enthalpies of neutral ligands (mostly CO on transition metals, and amines and ethers on group 13), ωB97M-V is off by a mean of 13 kJ/mol (12%), and misses the marks that were set beforehand."], "members": [{"member": "Zn(acac)2(C2H4) (L = C2H4, ethylene)", "note": "In the lowest form found, C2H4 is only loosely held, over 1.3 times the sum of the covalent radii from the centre.", "ωB97M-V": 12.5, "PBE0-D3(BJ)": 11.6, "r²SCAN-D4": 12.1, "ωB97M(2)": 11.5, "CCSD(T)": 13.5}, {"member": "Zn(acac)2(CO) (L = CO, carbonyl)", "note": "In the lowest form found, CO is only loosely held, over 1.3 times the sum of the covalent radii from the centre.", "ωB97M-V": 7.7, "PBE0-D3(BJ)": 7.4, "r²SCAN-D4": 6.9, "ωB97M(2)": 6.7, "CCSD(T)": 7.7}, {"member": "Zn(acac)2(PH3) (L = PH3, phosphine)", "note": "In the lowest form found, PH3 is only loosely held, over 1.3 times the sum of the covalent radii from the centre.", "ωB97M-V": 11.1, "PBE0-D3(BJ)": 11.2, "r²SCAN-D4": 10.8, "ωB97M(2)": 10.6, "CCSD(T)": 11.7}, {"member": "Zn(acac)2(PMe3) (L = PMe3, trimethylphosphine)", "ωB97M-V": 39.7, "PBE0-D3(BJ)": 43.5, "r²SCAN-D4": 45.3, "ωB97M(2)": 39.3}, {"member": "Zn(acac)2(AsH3) (L = AsH3, arsine)", "note": "In the lowest form found, AsH3 is only loosely held, over 1.3 times the sum of the covalent radii from the centre.", "ωB97M-V": 12.4, "PBE0-D3(BJ)": 12.6, "r²SCAN-D4": 10.8, "ωB97M(2)": 11.8, "CCSD(T)": 13.5}, {"member": "Zn(acac)2(NH3) (L = NH3, ammine)", "ωB97M-V": 34.1, "PBE0-D3(BJ)": 31.6, "r²SCAN-D4": 35.5, "ωB97M(2)": 32.5, "CCSD(T)": 36.4}, {"member": "Zn(acac)2(NH2Me) (L = NH2Me, methylamine)", "ωB97M-V": 47.1, "PBE0-D3(BJ)": 43.1, "r²SCAN-D4": 47.8, "ωB97M(2)": 46.4, "CCSD(T)": 52.7}, {"member": "Zn(acac)2(NHMe2) (L = NHMe2, dimethylamine)", "ωB97M-V": 53.8, "PBE0-D3(BJ)": 48.4, "r²SCAN-D4": 53.2, "ωB97M(2)": 54.0, "CCSD(T)": 61.8}, {"member": "Zn(acac)2(NMe3) (L = NMe3, trimethylamine)", "ωB97M-V": 52.8, "PBE0-D3(BJ)": 43.2, "r²SCAN-D4": 49.1, "ωB97M(2)": 53.3}, {"member": "Zn(acac)2(py) (L = py, pyridine)", "ωB97M-V": 45.3, "PBE0-D3(BJ)": 41.5, "r²SCAN-D4": 45.4, "ωB97M(2)": 46.4}, {"member": "Zn(acac)2(NCMe) (L = NCMe, acetonitrile)", "note": "In the lowest form found, NCMe is only loosely held, over 1.3 times the sum of the covalent radii from the centre.", "ωB97M-V": 21.9, "PBE0-D3(BJ)": 22.7, "r²SCAN-D4": 21.2, "ωB97M(2)": 21.3, "CCSD(T)": 23.3}, {"member": "Zn(acac)2(OH2) (L = OH2, aqua)", "note": "In the lowest form found, OH2 is only loosely held, over 1.3 times the sum of the covalent radii from the centre.", "ωB97M-V": 22.2, "PBE0-D3(BJ)": 22.9, "r²SCAN-D4": 24.3, "ωB97M(2)": 22.1, "CCSD(T)": 23.1}, {"member": "Zn(acac)2(OMe2) (L = OMe2, dimethyl ether)", "note": "In the lowest form found, OMe2 is only loosely held, over 1.3 times the sum of the covalent radii from the centre.", "ωB97M-V": 25.9, "PBE0-D3(BJ)": 18.5, "r²SCAN-D4": 24.2, "ωB97M(2)": 24.5, "CCSD(T)": 29.8}, {"member": "Zn(acac)2(thf) (L = thf, tetrahydrofuran)", "ωB97M-V": 28.9, "PBE0-D3(BJ)": 19.9, "r²SCAN-D4": 25.3, "ωB97M(2)": 27.3}, {"member": "Zn(acac)2(SMe2) (L = SMe2, dimethyl sulfide)", "ωB97M-V": 25.8, "PBE0-D3(BJ)": 24.2, "r²SCAN-D4": 27.9, "ωB97M(2)": 24.7, "CCSD(T)": 28.9}], "agreement": {"margin": 4.0, "all methods": {"on_each_member's_sign": {"agree": 15, "disagree": 0}, "on_each_pair's_order": {"agree": 83, "disagree": 2, "too_close_to_tell": 20}}, "PBE0-D3(BJ) against ωB97M-V": {"on_each_member's_sign": {"agree": 15, "disagree": 0}, "on_each_pair's_order": {"agree": 84, "disagree": 0, "too_close_to_tell": 21}, "mean_difference": -2.59, "mean_absolute_difference_as_percent_of_the_mean_size": 11.4, "mean_absolute_difference_in_changes_between_members_as_percent_of_their_mean_size": 24.7}, "r²SCAN-D4 against ωB97M-V": {"on_each_member's_sign": {"agree": 15, "disagree": 0}, "on_each_pair's_order": {"agree": 84, "disagree": 0, "too_close_to_tell": 21}, "mean_difference": -0.0933, "mean_absolute_difference_as_percent_of_the_mean_size": 5.8, "mean_absolute_difference_in_changes_between_members_as_percent_of_their_mean_size": 14.3}, "ωB97M(2) against ωB97M-V": {"on_each_member's_sign": {"agree": 15, "disagree": 0}, "on_each_pair's_order": {"agree": 91, "disagree": 0, "too_close_to_tell": 14}, "mean_difference": -0.587, "mean_absolute_difference_as_percent_of_the_mean_size": 2.8, "mean_absolute_difference_in_changes_between_members_as_percent_of_their_mean_size": 4.8}, "CCSD(T) against ωB97M-V": {"on_each_member's_sign": {"agree": 11, "disagree": 0}, "on_each_pair's_order": {"agree": 45, "disagree": 0, "too_close_to_tell": 10}, "mean_difference": 2.54, "mean_absolute_difference_as_percent_of_the_mean_size": 10.2, "mean_absolute_difference_in_changes_between_members_as_percent_of_their_mean_size": 15.8}}}, {"quantity": "the length of the bond that breaks, in Å", "methods_and_checks": ["Relaxed in PBE0-D3(BJ), in the DFT code. On 33 measured gas-phase bond lengths, PBE0-D3(BJ) is off by a mean of 0.009 Å (0.5%), and passes the marks that were set beforehand."], "members": [{"member": "Zn(acac)2(PMe3) (L = PMe3, trimethylphosphine)", "PBE0-D3(BJ)": 2.401}, {"member": "Zn(acac)2(NH3) (L = NH3, ammine)", "PBE0-D3(BJ)": 2.112}, {"member": "Zn(acac)2(NH2Me) (L = NH2Me, methylamine)", "PBE0-D3(BJ)": 2.109}, {"member": "Zn(acac)2(NHMe2) (L = NHMe2, dimethylamine)", "PBE0-D3(BJ)": 2.112}, {"member": "Zn(acac)2(NMe3) (L = NMe3, trimethylamine)", "PBE0-D3(BJ)": 2.146}, {"member": "Zn(acac)2(py) (L = py, pyridine)", "PBE0-D3(BJ)": 2.11}, {"member": "Zn(acac)2(thf) (L = thf, tetrahydrofuran)", "PBE0-D3(BJ)": 2.353}, {"member": "Zn(acac)2(SMe2) (L = SMe2, dimethyl sulfide)", "PBE0-D3(BJ)": 2.531}]}]}